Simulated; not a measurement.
{"formula": "BaSiAs2", "space_group": "I-42d", "property": "relaxed structure and formation energy", "method": {"name": "r²SCAN+rVV10", "program": "dft"}, "notes": ["A learned potential took the relaxation's first steps, and DFT finished it. No distortion of lower symmetry was looked for, except any that an order of spins or orbitals brings, so the crystal may be unstable against one.", "The hull is built from a list of measured and predicted phases of these elements, in the same method. Most of those were relaxed by a learned potential and then loosely by DFT, which in a few left the potential's cell as it was.", "The formation energy is relative to bcc Ba, diamond Si and grey As."], "caution": "Some of these results are doubtful; see the notes after them.", "structure": {"cell": {"a": 7.331, "c": 7.954}, "sites": [["Ba", "4a", 0, 0, 0], ["Si", "4b", 0, 0, 0.5], ["As", "8d", 0.3483, 0.25, 0.125]], "relaxed_in": "r²SCAN+rVV10", "before_relaxation": {"source": "a calculated one from the Alexandria database", "space_group": "I-42d", "cell": {"a": 7.421, "c": 8.094}, "sites": [["Ba", "4a", 0, 0, 0], ["Si", "4b", 0, 0, 0.5], ["As", "8d", 0.3488, 0.25, 0.125]]}}, "values": {"formation_energy_eV_per_atom": -0.802, "energy_above_hull_meV_per_atom": 23, "cohesive_energy_eV_per_atom": 4.09, "band_gap_eV": 0.77, "gap_is_direct": true, "least_direct_gap_eV": 0.77, "density_g_per_cm3": 4.9, "volume_Å3_per_atom": 26.72, "magnetic_order": "none", "dimensions_of_bonding": 3, "is_polar": false, "nearest_neighbours_Å": {"Si–As": 2.36, "Ba–As": 3.3}, "neighbours": {"Ba": "8 As (4 at 3.30 and 4 at 3.67 Å)", "Si": "4 As at 2.36 Å [SiAs₄, with angles of 100 and 130°]", "As": "2 Si at 2.36 Å (124° apart) and 4 Ba (2 at 3.30 and 2 at 3.67 Å)"}, "shortest_distances_of_other_pairs_Å": {"Ba–Si": 3.98}, "lowest_mixture_of_other_formulas": [{"formula": "Ba3Si4As6", "space_group": "P2_1/m", "share_of_atoms": 0.65, "formation_energy_eV_per_atom": -0.766, "structure_is_by_analogy": true}, {"formula": "Ba2SiAs4", "space_group": "I-42d", "share_of_atoms": 0.35, "formation_energy_eV_per_atom": -0.917, "structure_is_from": "our own calculations"}], "energy_above_that_mixture_meV_per_atom": 16}, "notes_on_the_results": {"notes": ["Through its 8 As, Ba shares faces with 4 Ba, edges with 6 Si, and corners with 12 Ba and 4 Si. Through its 4 As, Si shares edges with 6 Ba, and corners with 4 Ba and 4 Si (Si–As–Si 124°).", "The crystal lies 23 meV per atom above another structure of this formula, one from Alexandria in space group C2/c. That structure has a formation energy of −0.826 eV per atom and 27.0 Å³ per atom, and is listed with 32 atoms in its primitive cell. On its own mesh of k-points, that structure's gap is 0.9 eV in r²SCAN+rVV10 (a full calculation, which looks between those k-points, may find it up to 1 eV narrower, or closed).", "The relaxed crystal is itself among the listed phases, one built by analogy with a form of MgSiAs₂.", "No moments survive from a start with parallel spins.", "The band gap is direct, at Γ.", "At its size, the gap in r²SCAN+rVV10 is typically 20 to 40% too narrow, by our tests, and can be under half the real one."], "on_the_method": {"known_error": "On compounds with a large volume per atom in our tests, it missed measured formation enthalpies by 0.06 eV per atom and volumes by 1.7% on average. Its competing phases and elements may have used any of our builds. Put on one zero, their energies agreed within 0.13 meV per atom in nine of ten, but about one magnetic run in fifty ended in another state."}}, "run_times": {"relaxation_and_ground_state": ["The learned potential PET-MAD, first guess at the structure, which DFT may not use (8 atoms): 11 s on 4 vCPUs (AMD EPYC).", "r²SCAN+rVV10 single point, 2 runs (8 atoms): 9 s (192 k-points) and 11 s (75 k-points, spin-polarised) on 4 vCPUs (AMD EPYC).", "r²SCAN+rVV10 relaxation (8 atoms, 5×5×5 k-mesh, 5 steps): 15 s on 4 vCPUs (AMD EPYC).", "r²SCAN+rVV10 single point with band energies, 2 runs (8 atoms, 5×5×5 k-mesh): 8 s (bands at 3 k-points) and 17 s (bands at 59 k-points) on 4 vCPUs (AMD EPYC).", "Together these used 4.7 vCPU-minutes."]}}